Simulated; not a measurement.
{"material": "amorphous SiO₂/largely crystalline HfO₂ with an oxide layer of Lu", "family": "dipole layers between amorphous silica and largely crystalline hafnia", "design": {"dopant": "Lu", "codopant": null, "share": 50}, "added_cations_1e14_per_cm2": {"Lu": 7.26}, "method": "Learned potentials made this structure. NEP89 quenched the two films, and PET-MAD relaxed them, and then, with every mass set to 25 u, melted the middle of the stack at 5000 K, held it at 3200 K for 4.5 ps, cooled it to 1400 K in 9 ps and then to 100 K, and relaxed it. r²SCAN at 500 eV (PAW, Γ point, dipole correction) then relaxed it for up to 12 steps, towards 0.12 eV/Å. Atoms tagged 0 stayed where the potentials put them, and those tagged 2 moved as one body. The undoped stacks' and crystalline oxides' values were calculated beforehand in the DFT code, with the same PAW files. A threshold shift is the vacuum step of a blank, which is the same stack with a layer of HfO₂, less this stack's.", "check_against_measurements": "This method missed its check: for six elements, differences between mean shifts were 0.32 V off, where 0.25 was allowed and predicting no change gives 0.44. That supports a large change's direction, and not its size. The other quantities are unchecked. No measured shift was compared for Lu.", "limits": "There is no silicon channel, gate metal or fixed charge, and the layer was put at the interface by hand. The potentials have no explicit long-range electrostatics. PET-MAD's energies favour large dipoles more than r²SCAN's do, so it probably exaggerates differences between layers. The slab's free faces can set its gap. The melt's height is fixed by an assumed volume for each oxide, which the added thickness mostly repeats.", "note": "This is one small glass. Its step scatters from glass to glass by 0.6 to 1.2 V, depending on the layer, so only the mean of many is a prediction. A state's shares are as the DFT code divides it among the atoms, and another division would give other shares.", "zero_of_the_shifts": "The blank only adds HfO₂ to HfO₂, which should shift nothing, yet its vacuum step lies 0.26 ± 0.05 V from that of the stack with no layer, for an unknown cause. So the zero of these shifts is unsure by about that much, and those from the blank were mostly more negative than the measured ones. This layer's mean shift is negative from the blank and positive from the stack with no layer, so the calculation doesn't show which way it moves a threshold.", "threshold_shift_of_all_cells_V": {"mean": -0.252, "standard_error": 0.076, "cells": 128, "mean_from_the_stack_with_no_layer": 0.013}, "r2SCAN": {"vacuum_step_hafnia_less_silica_eV": -0.944, "slab_gap_eV": 4.031, "highest_filled_state_shares": {"O": 0.95, "Si": 0.0, "Hf": 0.04, "Lu": 0.0}, "lowest_empty_state_shares": {"O": 0.47, "Si": 0.01, "Hf": 0.47, "Lu": 0.04}, "threshold_shift_V": -0.054, "largest_force_left_eV_per_angstrom": 0.106, "dopants": {"Lu": {"effective_coordination_number": 5.44, "oxygen_bond_angstrom": 2.203, "share_of_its_oxygens_on_Si": 0.51, "share_of_its_oxygens_on_Hf": 0.6}}, "Si_O_Si_bridges": 40, "oxygens_on_one_Si": 16, "O_O_bonds": 0}, "structure_from_the_learned_potentials": {"cell_angstrom": [10.5, 10.5, 29.0], "elements": "O O Si Si Si Si O Si O O O Si O O O O O O O O Si Si Si Si O O O O O O O Si O O O O O O Si O Si O O O Si Si Si Si O O Si Si Si O O O Si O O O O O O Si Si Si O O O O O O Hf O O O Hf O Hf O O Hf Hf O Hf O O O O Hf O Hf Hf O O O O O O O O O O O O O O O O Hf O O Hf Hf O Hf O O O O Hf Hf Hf O Hf Hf Hf Hf O O O O O O Hf O O O O Hf Hf O O Hf Lu O Lu O O Lu Lu O O O Lu O Lu Lu O Lu O O O O", "tags": "01000011111001110101001001000010001001101101101111101111101100010011000011211122222122212221112211222121211111121222211212121221121122211211212111111111111111111111", "positions_angstrom": [[1.488, 1.186, 6.922], [3.492, 1.612, 9.449], [5.208, 3.607, 6.266], [2.001, 6.512, 8.487], [0.108, 1.765, 7.617], [2.524, 10.424, 6.696], [8.582, 3.283, 11.604], [10.333, 2.357, 15.37], [2.006, 3.3, 10.932], [7.74, 10.462, 12.852], [4.632, 3.848, 12.394], [10.142, 4.735, 7.917], [2.964, 9.984, 8.215], [6.436, 6.195, 16.228], [4.271, 9.683, 10.362], [9.867, 0.769, 15.361], [0.076, 7.246, 5.123], [4.946, 0.187, 12.538], [6.92, 10.474, 6.135], [0.731, 8.172, 14.914], [5.449, 0.636, 6.469], [6.545, 5.991, 6.408], [4.424, 5.337, 11.682], [3.738, 6.014, 6.131], [5.057, 3.62, 7.883], [6.821, 4.0, 9.858], [7.717, 6.801, 5.652], [5.443, 2.107, 5.789], [2.614, 6.814, 5.299], [1.752, 9.341, 5.765], [9.176, 10.263, 10.608], [5.653, 4.68, 8.946], [9.348, 0.839, 7.107], [1.266, 7.563, 7.491], [7.214, 8.477, 10.699], [9.539, 5.99, 7.096], [3.376, 6.123, 7.716], [0.515, 6.811, 12.786], [8.227, 4.428, 10.503], [9.103, 8.836, 6.238], [3.572, 10.082, 11.808], [0.694, 1.731, 9.217], [10.342, 3.314, 7.136], [10.044, 2.874, 16.85], [5.382, 3.104, 13.67], [9.23, 7.217, 6.052], [2.071, 1.852, 10.228], [6.426, 0.715, 12.152], [4.605, 5.212, 10.068], [9.37, 4.443, 9.328], [9.655, 2.991, 12.758], [4.172, 0.146, 9.094], [10.175, 7.864, 13.665], [2.367, 0.721, 11.486], [5.375, 6.399, 12.399], [8.375, 5.817, 11.271], [9.283, 0.004, 12.211], [7.96, 9.428, 8.332], [10.014, 1.41, 12.568], [6.75, 0.548, 10.538], [6.523, 4.466, 5.84], [3.907, 4.44, 5.703], [3.986, 0.092, 5.949], [7.734, 9.78, 9.954], [1.427, 7.761, 5.874], [8.323, 10.082, 6.905], [2.005, 6.946, 9.997], [2.861, 5.581, 12.118], [5.176, 6.732, 5.941], [1.083, 5.178, 8.527], [6.45, 5.825, 8.059], [5.37, 0.556, 8.088], [7.378, 9.252, 19.729], [2.535, 5.516, 20.191], [7.519, 4.151, 22.055], [3.822, 7.434, 15.579], [8.044, 7.418, 16.342], [4.107, 2.312, 14.322], [7.52, 7.932, 23.434], [0.524, 6.685, 21.852], [4.019, 4.156, 22.064], [5.77, 5.267, 22.338], [4.017, 7.935, 23.44], [9.288, 5.528, 20.237], [5.77, 0.023, 22.347], [0.519, 4.156, 22.064], [9.269, 1.386, 23.827], [5.272, 2.544, 19.437], [2.268, 1.391, 23.834], [4.019, 2.687, 23.458], [5.769, 1.388, 23.824], [0.383, 2.587, 18.643], [4.49, 5.556, 16.031], [4.471, 0.737, 17.527], [2.269, 9.083, 23.871], [2.269, 3.835, 23.877], [8.624, 7.495, 14.091], [6.479, 2.15, 12.945], [9.266, 3.831, 23.876], [0.522, 9.41, 22.054], [4.012, 1.438, 21.871], [5.803, 10.494, 20.221], [2.268, 6.64, 23.818], [2.277, 10.484, 20.252], [7.518, 1.433, 21.869], [0.572, 0.323, 17.99], [7.577, 0.194, 18.317], [9.077, 5.842, 16.474], [5.392, 5.255, 20.17], [0.603, 6.026, 19.666], [6.026, 7.767, 20.015], [4.007, 6.686, 21.854], [0.608, 9.644, 19.606], [0.521, 7.933, 23.439], [5.771, 9.079, 23.866], [2.269, 0.029, 22.352], [7.519, 9.406, 22.048], [0.839, 7.846, 18.908], [10.083, 9.309, 12.906], [4.018, 9.41, 22.054], [0.617, 9.85, 16.09], [0.519, 2.686, 23.459], [4.057, 0.75, 19.463], [9.27, 6.636, 23.806], [7.848, 0.152, 16.375], [9.269, 5.267, 22.338], [2.269, 5.273, 22.343], [4.19, 7.172, 19.754], [9.143, 2.366, 19.477], [5.772, 3.833, 23.877], [7.285, 4.21, 18.25], [7.941, 7.764, 18.4], [5.767, 6.639, 23.805], [0.521, 1.438, 21.872], [7.519, 2.684, 23.455], [0.773, 4.476, 18.527], [9.258, 9.858, 20.267], [9.268, 9.076, 23.864], [2.538, 10.282, 15.964], [7.257, 2.302, 18.788], [9.271, 0.023, 22.347], [3.865, 8.9, 18.758], [7.518, 6.679, 21.85], [3.953, 4.083, 19.058], [0.986, 5.418, 11.05], [2.59, 2.417, 18.938], [2.591, 7.159, 13.776], [7.342, 2.095, 16.71], [3.085, 5.076, 14.655], [7.273, 7.214, 12.274], [3.273, 1.947, 16.237], [4.104, 3.768, 17.072], [1.395, 2.466, 14.997], [0.382, 4.007, 12.724], [7.348, 5.967, 19.499], [6.483, 9.312, 16.049], [2.464, 3.534, 13.26], [7.74, 4.242, 16.141], [3.055, 8.883, 12.697], [4.329, 9.189, 16.683], [5.978, 4.131, 14.761], [4.096, 6.044, 18.08], [9.224, 9.145, 16.525], [9.209, 3.092, 14.385]]}, "structure_after_r2SCAN": {"cell_angstrom": [10.5, 10.5, 29.0], "elements": "O O Si Si Si Si O Si O O O Si O O O O O O O O Si Si Si Si O O O O O O O Si O O O O O O Si O Si O O O Si Si Si Si O O Si Si Si O O O Si O O O O O O Si Si Si O O O O O O Hf O O O Hf O Hf O O Hf Hf O Hf O O O O Hf O Hf Hf O O O O O O O O O O O O O O O O Hf O O Hf Hf O Hf O O O O Hf Hf Hf O Hf Hf Hf Hf O O O O O O Hf O O O O Hf Hf O O Hf Lu O Lu O O Lu Lu O O O Lu O Lu Lu O Lu O O O O", "tags": "01000011111001110101001001000010001001101101101111101111101100010011000011211122222122212221112211222121211111121222211212121221121122211211212111111111111111111111", "positions_angstrom": [[1.488, 1.186, 6.922], [3.49, 1.601, 9.436], [5.208, 3.607, 6.266], [2.001, 6.512, 8.487], [0.108, 1.765, 7.617], [2.524, 10.424, 6.696], [8.564, 3.117, 11.438], [10.246, 2.136, 15.156], [1.965, 3.207, 10.867], [7.779, 10.333, 12.868], [4.618, 3.704, 12.217], [10.142, 4.735, 7.917], [2.964, 9.984, 8.215], [6.456, 5.946, 16.064], [4.285, 9.649, 10.328], [9.795, 0.562, 15.06], [0.076, 7.246, 5.123], [5.001, -0.037, 12.532], [6.92, 10.474, 6.135], [0.748, 7.812, 14.765], [5.449, 0.636, 6.469], [6.545, 5.991, 6.408], [4.36, 5.229, 11.64], [3.738, 6.014, 6.131], [5.057, 3.62, 7.883], [6.806, 3.882, 9.756], [7.717, 6.801, 5.652], [5.443, 2.107, 5.789], [2.614, 6.814, 5.299], [1.752, 9.341, 5.765], [9.197, 10.01, 10.626], [5.653, 4.68, 8.946], [9.348, 0.839, 7.107], [1.266, 7.563, 7.491], [7.136, 8.356, 10.632], [9.539, 5.99, 7.096], [3.376, 6.123, 7.716], [0.455, 6.709, 12.506], [8.163, 4.344, 10.463], [9.103, 8.836, 6.238], [3.577, 9.98, 11.781], [0.663, 1.66, 9.21], [10.342, 3.314, 7.136], [9.877, 2.584, 16.632], [5.315, 2.933, 13.499], [9.23, 7.217, 6.052], [2.054, 1.761, 10.197], [6.453, 0.549, 12.127], [4.634, 5.251, 10.045], [9.374, 4.509, 9.35], [9.633, 2.861, 12.592], [4.172, 0.146, 9.094], [10.177, 7.669, 13.504], [2.393, 0.653, 11.464], [5.178, 6.325, 12.467], [8.116, 5.672, 11.324], [9.323, -0.14, 12.199], [7.96, 9.428, 8.332], [10.053, 1.295, 12.402], [6.806, 0.441, 10.53], [6.523, 4.466, 5.84], [3.907, 4.44, 5.703], [3.986, 0.092, 5.949], [7.734, 9.657, 9.945], [1.427, 7.761, 5.874], [8.323, 10.082, 6.905], [2.005, 6.926, 9.994], [2.789, 5.407, 12.0], [5.176, 6.732, 5.941], [1.083, 5.178, 8.527], [6.45, 5.825, 8.059], [5.37, 0.556, 8.088], [7.348, 8.933, 19.324], [2.47, 5.124, 19.815], [7.467, 3.734, 21.64], [3.883, 7.188, 15.298], [8.079, 7.127, 16.075], [4.047, 2.125, 14.113], [7.468, 7.514, 23.019], [0.472, 6.268, 21.438], [3.968, 3.739, 21.65], [5.718, 4.85, 21.924], [3.966, 7.517, 23.025], [9.253, 5.137, 19.83], [5.718, -0.394, 21.932], [0.468, 3.738, 21.65], [9.217, 0.968, 23.412], [5.21, 2.2, 19.132], [2.217, 0.973, 23.419], [3.967, 2.269, 23.043], [5.718, 0.97, 23.41], [0.291, 2.196, 18.368], [4.495, 5.309, 15.783], [4.523, 0.472, 17.173], [2.218, 8.666, 23.456], [2.218, 3.418, 23.463], [8.623, 7.308, 13.888], [6.471, 2.008, 12.841], [9.214, 3.414, 23.461], [0.47, 8.992, 21.64], [3.96, 1.02, 21.456], [5.76, 10.141, 19.829], [2.216, 6.223, 23.403], [2.22, 10.098, 19.855], [7.466, 1.016, 21.454], [0.516, 0.028, 17.637], [7.511, -0.15, 17.906], [9.102, 5.54, 16.171], [5.348, 4.915, 19.786], [0.556, 5.645, 19.244], [5.986, 7.432, 19.577], [3.956, 6.268, 21.439], [0.556, 9.274, 19.206], [0.47, 7.516, 23.024], [5.72, 8.662, 23.451], [2.218, -0.388, 21.937], [7.468, 8.988, 21.633], [0.839, 7.486, 18.532], [10.157, 9.24, 12.994], [3.966, 8.993, 21.64], [0.576, 9.633, 15.725], [0.467, 2.269, 23.044], [4.01, 0.396, 19.095], [9.219, 6.218, 23.392], [7.794, -0.13, 15.946], [9.218, 4.849, 21.924], [2.217, 4.856, 21.928], [4.142, 6.886, 19.385], [9.037, 1.998, 19.154], [5.721, 3.415, 23.462], [7.229, 3.844, 17.952], [8.024, 7.442, 18.105], [5.716, 6.221, 23.39], [0.469, 1.02, 21.457], [7.468, 2.267, 23.04], [0.774, 4.062, 18.176], [9.218, 9.527, 19.863], [9.216, 8.659, 23.449], [2.499, 10.049, 15.655], [7.16, 1.925, 18.427], [9.219, -0.394, 21.933], [3.85, 8.628, 18.381], [7.466, 6.262, 21.436], [3.912, 3.756, 18.743], [0.945, 5.303, 10.915], [2.568, 2.028, 18.503], [2.594, 6.966, 13.606], [7.257, 1.786, 16.339], [3.012, 4.857, 14.493], [7.089, 7.157, 12.268], [3.205, 1.701, 16.049], [4.149, 3.484, 16.788], [1.313, 2.266, 14.827], [0.312, 3.922, 12.606], [7.314, 5.635, 19.125], [6.466, 8.991, 15.618], [2.39, 3.351, 13.125], [7.721, 3.951, 15.888], [3.003, 8.781, 12.622], [4.337, 8.968, 16.313], [5.918, 3.978, 14.556], [4.006, 5.758, 17.761], [9.203, 8.904, 16.187], [9.136, 2.912, 14.188]]}, "run_times": ["melt and quench of 2 cells with the learned potential PET-MAD, 64 runs (164 atoms): 2,737 to 4,659 s each on 4 vCPUs (AMD EPYC, Intel Xeon).", "r²SCAN relaxation, 128 runs (164 atoms): 130 to 1,307 s each on 16 vCPUs (AMD EPYC, Intel Xeon).", "HSE06 single point, 4 runs (164 atoms): 473 to 563 s each on 16 vCPUs (AMD EPYC)."]}